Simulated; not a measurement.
{"formula": "CuNpI6", "space_group": "C2/m", "property": "orbital make-up of the electronic states", "method": {"name": "r²SCAN+U+rVV10 (U = 3 eV on Cu), with Löwdin's projections of the states", "program": "our DFT code", "known_error": "In our tests on eleven compounds of Cr to Ni, VASP's U, which acts on other orbitals than our DFT code's, gave the d states 1 to 9 points more of the valence edge, in one made the lowest empty state another band's, and moved the d states' centre up by up to 0.4 eV and the anion's p down by up to 0.6 in the five where those were compared, while another choice of orbitals often changes a share by 10 to 60% of itself."}, "notes": ["Our DFT code projects the states on free atoms' orbitals, made orthogonal by Löwdin's method, and our own script averages over energy, so counts and shares are approximate.", "The remaining notes are on the crystal's structure and ground state.", "A partly filled 5f shell has several states in r²SCAN, and a calculation can end in one that is up to 0.1 eV per atom above the lowest, with another gap and another ranking of the magnetic orders.", "The ground state's moments on neptunium are the spins alone, without the orbital moments that spin–orbit coupling brings. The real moments on neptunium, and their order, may be quite different, or they may vanish.", "r²SCAN puts the filled 5f levels of neptunium too high and the empty ones too low, so the real gap may be much wider than r²SCAN's, as it was by 1.5 to 2 eV in our tests of three dioxides.", "r²SCAN+U+rVV10 can choose the wrong magnetic order, or give one to a crystal that really has none."], "caution": "The crystal's structure or ground state is in some doubt; see the notes after the results.", "structure": {"cell": {"a": 7.386, "b": 12.168, "c": 7.425, "beta": 112.71}, "sites": [["Cu", "2a", 0, 0, 0], ["Np", "2d", 0, 0.5, 0.5], ["I", "4i", 0.2667, 0, 0.7404], ["I", "8j", 0.217, 0.1623, 0.227]], "relaxed_in": "r²SCAN+U+rVV10 (U = 3 eV on Cu)", "starting_structure": "a guess, made by putting other elements into a known structure and scaling its cell"}, "values": {"filled_shells": null, "shares_of_the_band_edges_percent": null}, "ground_state": {"method": "r²SCAN+U+rVV10", "program": "our DFT code", "energy_above_hull_meV_per_atom": 71, "magnetic_order": "ferrimagnetic", "kind_of_order_is_decided_in_this_method": false}, "notes_on_the_results": {"notes": ["A run for this analysis departs from the ground state's: the bands overlap by at least 0.07 eV where they had a gap of 0.27, though this report still divides filled states from empty ones at the valence-band top. So one of the two isn't converged, or they are in different states. For that reason its figures, which follow, don't count as the crystal's values. Filled states per atom, of the shells that this analysis covers, with their centre, and in brackets their mean energies around the 10% and the 90% mark: Cu 3d, 9.7 electrons at −3.58 eV (−4.51 to −2.30); Np 6d, 2.3 electrons at −3.73 eV (−12.19 to −1.46); Np 5f, 4.0 electrons at −1.18 eV (−1.95 to −0.53); I 5p, 5.2 electrons at −1.99 eV (−3.73 to −0.66). Energies are from the valence-band top, and states are counted down to −12 eV, or −17 for Np 6d and I 5p. A shell may have gaps between its marks, and a little weight in a distant band can pull either one far out. The d shell of Np is wide enough to take in part of its neighbours' states, so its count can be too high. The U lowers the filled states of the shell that it acts on and raises the empty ones, so these figures depend on its size. In reality the 5f states of Np are much changed by spin–orbit coupling and by correlation, which are left out, so their figures are only a rough guide.", "A run for this analysis departs from the ground state's: the bands overlap by at least 0.07 eV where they had a gap of 0.27, though this report still divides filled states from empty ones at the valence-band top. So one of the two isn't converged, or they are in different states. For that reason its figures, which follow, don't count as the crystal's values. States within 0.3 eV of the valence-band top: 67% I 5p, 24% Np 5f, 7% Cu 3d and 1% Np 6d. The highest filled state itself is 69% I 5p and 30% Np 5f. States within 0.3 eV of the conduction-band bottom: 65% I 5p, 24% Cu 3d and 9% Np 5f. The lowest empty state itself is 61% I 5p, 25% Cu 3d, 11% Np 5f and 1% Np 6d. The analysis covers only Cu 3d, Np 6d, Np 5f and I 5p, so any other shell, such as the s of Cu and Np, counts among the other orbitals, however large its part. The other spin's edge lies 0.07 eV below the top and 1.57 eV above the bottom. The top and the bottom have the same spin. The U lowers the filled states of the shell that it acts on and raises the empty ones, so these figures depend on its size. In reality the 5f states of Np are much changed by spin–orbit coupling and by correlation, which are left out, so their figures are only a rough guide.", "The remaining notes are on the crystal's structure and ground state.", "The magnetic order is undecided, since the states that were compared may fill their orbitals differently.", "The electrons with a U may settle in several states, and this is the lowest that a search found in this cell."]}, "run_times": {"this_property": ["Our DFT code, r²SCAN+U+rVV10 single point with density of states, 2 runs (8 atoms, 800-point k-mesh for the density of states, spin-polarised): 2.4 min (5×5×5 k-mesh) and 3.4 min (294 k-points) on 16 vCPUs (Intel Xeon)."]}}